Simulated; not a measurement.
{"material": "Cu on InGaAs₂(001)", "family": "semiconductors under one contact", "design": {"semiconductor": "InGaAs2", "face": "(001)", "contact": "Cu"}, "name": "Cu on InGaAs₂(001)", "semiconductor": "InGaAs2", "semiconductor_face": "(001)", "contact": "Cu", "contact_structure": "fcc", "contact_space_group": "Fm-3m", "spin": "none, so any magnetic order is left out", "terminating_element": null, "segregated_element": null, "method": "Periodic cells of alternating semiconductor and contact, each with two interfaces and its own orientation of the contact, which takes the strain. The learned potential PET-MAD chose each cell's endings and arrangement. Our DFT code then relaxed all but the semiconductor's middle in r²SCAN (PAW, 480 eV). A barrier joins r²SCAN's Fermi level to the bulk's HSE06 band edges through the electrostatic potential in that middle, with spin–orbit coupling in the valence edge. It and the interface energy are means of the cell's two interfaces. The interface energy is against the bulk semiconductor and the strained contact, whose strain energy is the learned potential's, at the chemical potentials given, which are in the middle of any range that is left free, and against the pure element for any added atoms. That with no reservoir has each cell at the potentials that favour it least, of those that the two crystals allow with the difference between the two mixed elements held as given. A relaxation has settled once its forces are under 0.12 eV/Å and the next step promises under 0.03 eV, or once they are under 0.35 eV/Å and two steps have gained under 0.03 eV.", "check_against_measurements": {"summary": "The calculated electron barriers were compared with 84 published values, for cleanly laid metals and a few silicides on 16 semiconductors, and their difference between two semiconductors under one contact was 0.42 eV off (root mean square), or 0.38 eV without two partly finished cases. Diamond, SiC, GaN and ZnO were then set aside, as their barriers had been 0.6 to 1.2 eV off in separate checks of changing the contact, and on the other eleven it was 0.30 eV off, against 0.58 eV for predicting none, with barriers that were 0.16 eV too low on average, and nearly 0.4 eV on ZnS, ZnTe and CdTe. The difference between two contacts on one III–V crystal was worse than predicting none, and so was that between two nitrides or other such compounds on Si or Ge. On Ge, counting a later comparison, six of the seven contacts that were calculated under 0.35 eV measure 0.49 to 0.60. The ordered alloys, InAs, GaSb, AlSb, AlP, BP, BAs, BeTe, CdSe, the polar faces of CdS, compound contacts on any of these but Si and Ge, hole barriers, interface energies and the effect of changing the face are unchecked.", "properties": {"electron barrier": {"bar": "missed, with an error in a change of 0.42 eV, against a bar of 0.40 and 1.50 for predicting no change, once two partly finished cases are counted", "least_change_taken_as_resolved": "0.45 eV"}}, "failed": {"a barrier's change between two contacts on one III–V crystal": "an error in a change of 0.22 eV, against a bar of 0.40 and 0.17 for predicting no change", "a barrier's change between two nitrides or other such compounds on Si or Ge": "an error in a change of 0.36 eV, against a bar of 0.40 and 0.26 for predicting no change"}}, "notes": ["arsenic's chemical potential is against its layers as r²SCAN relaxed them, which lie much further apart than in grey arsenic", "every interface is clean and at 0 K; the search lets the outer 3 to 4 Å of each crystal mix, which for a reactive metal can take up most or all of the contact, as that may be only 11 Å thick", "the search is short and can miss the lowest arrangement, and the barriers have no image lowering or band bending", "the k-mesh is shifted to leave out the zone's centre, so states at a band's very edge aren't sampled; a negative barrier means that the Fermi level lies in the band, and its size is rough", "VASP supplied the band edges' small steps from the k-mesh to the true extrema, and the spin–orbit shift", "the two mixed elements' chemical potentials differ as the energies of formation of InAs and GaAs do, or as nearly as the contact allows", "InGaAs₂ is an ordered crystal, which stands for the alloy with equal parts"], "caution": "Some of these results are doubtful; see the notes after them.", "electron_barrier_eV": 0.06, "hole_barrier_eV": 0.46, "hse06_band_gap_eV": 0.52, "interface_energy_J_per_m2": 1.02, "interface_energy_with_no_reservoir_J_per_m2": 1.07, "values_are": "means over the cells", "cells_without_a_result": 0, "barrier_standard_error_eV": 0.07, "barrier_standard_error_is": "from the 0.14 eV by which such a contact's cells usually scatter", "chemical_potentials_against_the_elements_eV": {"In": -0.36, "Ga": -0.49, "As": -0.36, "Cu": 0.0}, "cells": [{"contact_face": "(311)", "contact_strains_percent": [-0.9, -1.5], "area_angstrom2": 103.5, "formula": "As54Cu120Ga24In30", "electron_barrier_eV": 0.06, "hole_barrier_eV": 0.46, "interface_energy_J_per_m2": 0.93, "rough_electron_barriers_at_the_semiconductors_upper_and_lower_faces_from_the_field_in_its_middle_eV": [0.19, -0.07], "k_mesh": [4, 2, 1], "largest_force_eV_per_angstrom": 0.026, "relaxation_settled": true, "thickest_mixed_layer_angstrom": 0.0, "contact_atoms": 120, "contact_atoms_over_3.6_angstrom_from_the_semiconductors": 80, "structure_from_the_learned_potential": {"lattice_angstrom": [[8.308, 0.0, 0.0], [0.0, 12.462, 0.0], [-3.999, -6.132, 40.136]], "species": ["Cu", "Cu", "Cu", "Cu", "Cu", "Cu", "Cu", "Cu", "Cu", "Cu", "Cu", "Cu", "Cu", "Cu", "Cu", "Cu", "Cu", "Cu", "Cu", "Cu", "Cu", "Cu", "Cu", "Cu", "Cu", "Cu", "Cu", "Cu", "Cu", "Cu", "Cu", "Cu", "Cu", "Cu", "Cu", "Cu", "Cu", "Cu", "Cu", "Cu", "As", "As", "As", "As", "As", "As", "In", "In", "In", "In", "In", "In", "As", "As", "As", "As", "As", "As", "Ga", "Ga", "Ga", "Ga", "Ga", "Ga", "As", "As", "As", "As", "As", "As", "In", "In", "In", "In", "In", "In", "As", "As", "As", "As", "As", "As", "Ga", "Ga", "Ga", "Ga", "Ga", "Ga", "As", "As", "As", "As", "As", "As", "In", "In", "In", "In", "In", "In", "As", "As", "As", "As", "As", "As", "Ga", "Ga", "Ga", "Ga", "Ga", "Ga", "As", "As", "As", "As", "As", "As", "In", "In", "In", "In", "In", "In", "As", "As", "As", "As", "As", "As", "Ga", "Ga", "Ga", "Ga", "Ga", "Ga", "As", "As", "As", "As", "As", "As", "In", "In", "In", "In", "In", "In", "Cu", "Cu", "Cu", "Cu", "Cu", "Cu", "Cu", "Cu", "Cu", "Cu", "Cu", "Cu", "Cu", "Cu", "Cu", "Cu", "Cu", "Cu", "Cu", "Cu", "Cu", "Cu", "Cu", "Cu", "Cu", "Cu", "Cu", "Cu", "Cu", "Cu", "Cu", "Cu", "Cu", "Cu", "Cu", "Cu", "Cu", "Cu", "Cu", "Cu", "Cu", "Cu", "Cu", "Cu", "Cu", "Cu", "Cu", "Cu", "Cu", "Cu", "Cu", "Cu", "Cu", "Cu", "Cu", "Cu", "Cu", "Cu", "Cu", "Cu", "Cu", "Cu", "Cu", "Cu", "Cu", "Cu", "Cu", "Cu", "Cu", "Cu", "Cu", "Cu", "Cu", "Cu", "Cu", "Cu", "Cu", "Cu", "Cu", "Cu"], "cartesian_positions_angstrom": [[6.726, 11.797, -16.41], [2.572, 0.586, -16.407], [6.726, 9.307, -16.401], [2.568, 3.074, -16.392], [2.578, 8.058, -16.392], [6.732, 4.324, -16.389], [2.56, 10.549, -16.389], [6.712, 1.835, -16.385], [2.56, 5.579, -16.376], [6.714, 6.804, -16.376], [0.314, 0.589, -15.332], [4.483, 4.327, -15.322], [4.468, 11.792, -15.331], [0.329, 8.054, -15.325], [4.475, 9.322, -15.302], [0.318, 3.058, -15.29], [0.318, 10.541, -15.281], [4.468, 1.844, -15.276], [0.312, 5.588, -15.26], [4.465, 6.795, -15.259], [2.209, 4.325, -14.256], [6.364, 8.056, -14.256], [6.357, 0.595, -14.246], [2.207, 11.784, -14.239], [2.245, 9.325, -14.208], [6.409, 10.557, -14.21], [6.401, 3.058, -14.195], [2.251, 1.823, -14.199], [6.398, 5.565, -14.163], [2.245, 6.823, -14.161], [8.256, 11.814, -13.086], [4.174, 10.59, -13.132], [4.106, 0.563, -13.08], [8.278, 9.287, -13.087], [0.014, 1.782, -13.116], [4.125, 3.1, -13.081], [4.168, 8.092, -13.045], [0.016, 4.3, -13.04], [4.129, 5.527, -13.061], [8.287, 6.862, -13.062], [6.118, 4.176, -11.976], [1.97, 8.275, -11.973], [1.966, 0.123, -11.944], [6.145, 12.362, -11.929], [6.291, 8.267, -11.871], [2.146, 4.199, -11.867], [2.054, 10.422, -10.332], [6.22, 2.046, -10.318], [6.265, 6.202, -10.226], [2.112, 6.258, -10.22], [6.236, 10.333, -10.22], [2.086, 2.136, -10.214], [4.121, 10.385, -8.688], [8.283, 2.09, -8.677], [0.02, 10.395, -8.668], [4.18, 2.076, -8.663], [0.028, 6.225, -8.64], [4.185, 6.246, -8.64], [-0.002, 0.01, -7.293], [8.312, 4.148, -7.276], [8.316, 8.319, -7.285], [4.152, 12.458, -7.294], [4.164, 4.153, -7.283], [4.155, 8.328, -7.281], [6.23, -0.002, -5.932], [6.236, 4.155, -5.922], [6.236, 8.314, -5.928], [2.076, 12.464, -5.931], [2.085, 4.15, -5.926], [2.081, 8.308, -5.924], [6.231, 10.385, -4.323], [6.231, 2.077, -4.323], [6.231, 6.231, -4.323], [2.077, 10.385, -4.323], [2.077, 2.077, -4.323], [2.077, 6.231, -4.323], [0.0, 10.385, -2.726], [8.308, 2.077, -2.726], [8.308, 6.231, -2.726], [4.154, 10.385, -2.726], [4.154, 2.077, -2.726], [4.154, 6.231, -2.726], [0.0, 0.0, -1.363], [8.308, 4.154, -1.363], [8.308, 8.308, -1.363], [4.154, 12.462, -1.363], [4.154, 4.154, -1.363], [4.154, 8.308, -1.363], [6.231, 0.0, 0.0], [6.231, 4.154, 0.0], [6.231, 8.308, 0.0], [2.077, 12.462, 0.0], [2.077, 4.154, 0.0], [2.077, 8.308, 0.0], [6.231, 10.385, 1.597], [6.231, 2.077, 1.597], [6.231, 6.231, 1.597], [2.077, 10.385, 1.597], [2.077, 2.077, 1.597], [2.077, 6.231, 1.597], [0.0, 10.385, 3.195], [8.308, 2.077, 3.195], [8.308, 6.231, 3.195], [4.154, 10.385, 3.195], [4.154, 2.077, 3.195], [4.154, 6.231, 3.195], [0.0, 0.0, 4.557], [8.308, 4.154, 4.557], [8.308, 8.308, 4.557], [4.154, 12.462, 4.557], [4.154, 4.154, 4.557], [4.154, 8.308, 4.557], [6.231, -0.003, 5.925], [6.231, 4.149, 5.923], [6.232, 8.301, 5.926], [2.077, 12.454, 5.925], [2.078, 4.152, 5.926], [2.076, 8.303, 5.923], [2.077, 2.071, 7.518], [2.07, 10.376, 7.527], [6.23, 10.381, 7.521], [6.227, 6.222, 7.526], [6.224, 2.074, 7.525], [2.072, 6.231, 7.527], [8.309, 2.072, 9.117], [4.154, 10.372, 9.121], [4.151, 6.229, 9.128], [8.304, 6.221, 9.13], [4.148, 2.069, 9.128], [8.302, 10.378, 9.131], [4.151, 12.445, 10.478], [0.004, 0.002, 10.479], [4.136, 4.151, 10.484], [0.018, 4.139, 10.487], [8.285, 8.296, 10.492], [4.174, 8.304, 10.495], [6.232, 4.134, 11.835], [2.076, 8.294, 11.838], [6.233, 12.448, 11.849], [2.079, 12.447, 11.862], [2.079, 4.136, 11.893], [6.232, 8.292, 11.908], [6.147, 2.068, 13.462], [1.998, 10.353, 13.47], [2.047, 6.253, 13.49], [6.221, 6.161, 13.505], [6.255, 10.409, 13.525], [2.108, 2.038, 13.529], [8.286, 4.43, 14.972], [4.128, 8.157, 14.974], [8.286, 11.874, 14.99], [4.135, 0.708, 15.004], [4.131, 3.163, 15.038], [8.282, 9.42, 15.06], [8.275, 6.888, 15.076], [4.118, 5.692, 15.084], [4.106, 10.644, 15.09], [8.261, 1.93, 15.091], [6.037, 11.895, 16.037], [6.043, 4.431, 16.036], [1.881, 0.682, 16.039], [1.887, 8.152, 16.042], [1.877, 3.176, 16.055], [6.027, 9.402, 16.065], [6.03, 6.928, 16.081], [1.878, 5.653, 16.086], [1.877, 10.657, 16.098], [6.034, 1.926, 16.098], [3.781, 11.918, 17.184], [7.934, 0.66, 17.185], [3.785, 4.412, 17.185], [7.937, 8.164, 17.188], [7.931, 3.195, 17.192], [3.772, 9.387, 17.198], [3.771, 6.932, 17.209], [7.924, 5.652, 17.211], [3.766, 1.925, 17.213], [7.918, 10.66, 17.216], [1.535, 11.901, 18.266], [5.689, 0.68, 18.266], [1.54, 4.416, 18.266], [5.692, 8.164, 18.269], [5.675, 10.655, 18.27], [1.523, 1.926, 18.267], [5.688, 3.178, 18.266], [5.681, 5.668, 18.27], [1.528, 6.913, 18.271], [1.528, 9.404, 18.271], [3.43, 10.653, 19.365], [7.584, 9.408, 19.379], [3.43, 0.682, 19.383], [7.583, 11.9, 19.387], [3.433, 3.172, 19.378], [7.587, 1.928, 19.362], [3.434, 5.667, 19.368], [7.588, 4.42, 19.387], [3.431, 8.162, 19.389], [7.587, 6.914, 19.372], [5.33, 11.898, 20.462], [1.18, 10.654, 20.456], [5.337, 1.927, 20.453], [1.177, 0.683, 20.46], [5.336, 4.42, 20.457], [1.181, 3.17, 20.457], [5.336, 6.914, 20.456], [1.184, 5.668, 20.454], [5.332, 9.411, 20.46], [1.178, 8.161, 20.46], [7.232, 0.683, 21.562], [3.076, 11.898, 21.563], [7.234, 3.172, 21.56], [3.074, 1.924, 21.565], [7.232, 5.666, 21.559], [3.083, 4.419, 21.552], [7.234, 8.163, 21.556], [3.076, 6.916, 21.559], [7.226, 10.656, 21.569], [3.077, 9.409, 21.563], [0.822, 1.924, 22.664], [4.977, 0.68, 22.64], [0.827, 4.418, 22.625], [4.981, 3.172, 22.64], [0.822, 6.918, 22.648], [4.978, 5.664, 22.645], [0.824, 9.409, 22.642], [4.978, 8.163, 22.63], [0.822, 11.901, 22.642], [4.974, 10.656, 22.669]]}, "structure_relaxed_in_r2scan": {"lattice_angstrom": [[8.308, 0.0, 0.0], [0.0, 12.462, 0.0], [-4.009, -6.116, 40.14]], "species": ["Cu", "Cu", "Cu", "Cu", "Cu", "Cu", "Cu", "Cu", "Cu", "Cu", "Cu", "Cu", "Cu", "Cu", "Cu", "Cu", "Cu", "Cu", "Cu", "Cu", "Cu", "Cu", "Cu", "Cu", "Cu", "Cu", "Cu", "Cu", "Cu", "Cu", "Cu", "Cu", "Cu", "Cu", "Cu", "Cu", "Cu", "Cu", "Cu", "Cu", "As", "As", "As", "As", "As", "As", "In", "In", "In", "In", "In", "In", "As", "As", "As", "As", "As", "As", "Ga", "Ga", "Ga", "Ga", "Ga", "Ga", "As", "As", "As", "As", "As", "As", "In", "In", "In", "In", "In", "In", "As", "As", "As", "As", "As", "As", "Ga", "Ga", "Ga", "Ga", "Ga", "Ga", "As", "As", "As", "As", "As", "As", "In", "In", "In", "In", "In", "In", "As", "As", "As", "As", "As", "As", "Ga", "Ga", "Ga", "Ga", "Ga", "Ga", "As", "As", "As", "As", "As", "As", "In", "In", "In", "In", "In", "In", "As", "As", "As", "As", "As", "As", "Ga", "Ga", "Ga", "Ga", "Ga", "Ga", "As", "As", "As", "As", "As", "As", "In", "In", "In", "In", "In", "In", "Cu", "Cu", "Cu", "Cu", "Cu", "Cu", "Cu", "Cu", "Cu", "Cu", "Cu", "Cu", "Cu", "Cu", "Cu", "Cu", "Cu", "Cu", "Cu", "Cu", "Cu", "Cu", "Cu", "Cu", "Cu", "Cu", "Cu", "Cu", "Cu", "Cu", "Cu", "Cu", "Cu", "Cu", "Cu", "Cu", "Cu", "Cu", "Cu", "Cu", "Cu", "Cu", "Cu", "Cu", "Cu", "Cu", "Cu", "Cu", "Cu", "Cu", "Cu", "Cu", "Cu", "Cu", "Cu", "Cu", "Cu", "Cu", "Cu", "Cu", "Cu", "Cu", "Cu", "Cu", "Cu", "Cu", "Cu", "Cu", "Cu", "Cu", "Cu", "Cu", "Cu", "Cu", "Cu", "Cu", "Cu", "Cu", "Cu", "Cu"], "cartesian_positions_angstrom": [[6.73, 11.79, -16.411], [2.576, 0.578, -16.41], [6.728, 9.297, -16.405], [2.57, 3.068, -16.392], [2.579, 8.05, -16.393], [6.733, 4.317, -16.389], [2.562, 10.542, -16.398], [6.715, 1.827, -16.394], [2.564, 5.568, -16.381], [6.717, 6.798, -16.379], [0.319, 0.585, -15.325], [4.489, 4.319, -15.31], [4.472, 11.783, -15.326], [0.334, 8.048, -15.315], [4.47, 9.316, -15.3], [0.314, 3.052, -15.289], [0.313, 10.538, -15.277], [4.464, 1.837, -15.272], [0.307, 5.583, -15.258], [4.461, 6.789, -15.258], [2.213, 4.318, -14.268], [6.368, 8.056, -14.271], [6.364, 0.586, -14.262], [2.213, 11.783, -14.256], [2.241, 9.322, -14.22], [6.4, 10.549, -14.222], [6.397, 3.051, -14.205], [2.244, 1.82, -14.208], [6.394, 5.567, -14.172], [2.24, 6.811, -14.171], [8.257, 11.816, -13.087], [4.162, 10.575, -13.134], [4.11, 0.552, -13.081], [8.275, 9.285, -13.086], [0.005, 1.789, -13.117], [4.122, 3.093, -13.078], [4.161, 8.086, -13.042], [0.011, 4.297, -13.036], [4.126, 5.527, -13.066], [8.284, 6.854, -13.069], [6.115, 4.187, -11.998], [1.967, 8.274, -11.993], [1.976, 0.104, -11.958], [6.16, 12.401, -11.935], [6.283, 8.284, -11.884], [2.14, 4.193, -11.878], [2.057, 10.415, -10.347], [6.225, 2.068, -10.326], [6.26, 6.209, -10.251], [2.108, 6.259, -10.242], [6.24, 10.356, -10.244], [2.092, 2.123, -10.236], [4.125, 10.386, -8.687], [8.29, 2.093, -8.674], [0.021, 10.394, -8.664], [4.18, 2.081, -8.658], [0.022, 6.227, -8.642], [4.181, 6.247, -8.642], [-0.002, 0.01, -7.299], [8.312, 4.151, -7.28], [8.312, 8.318, -7.29], [4.152, 12.459, -7.299], [4.159, 4.156, -7.287], [4.155, 8.326, -7.286], [6.229, -0.002, -5.93], [6.233, 4.156, -5.92], [6.234, 8.315, -5.925], [2.075, 12.466, -5.93], [2.083, 4.152, -5.922], [2.078, 8.309, -5.922], [6.231, 10.385, -4.323], [6.231, 2.077, -4.323], [6.231, 6.231, -4.323], [2.077, 10.385, -4.323], [2.077, 2.077, -4.323], [2.077, 6.231, -4.323], [0.0, 10.385, -2.726], [8.308, 2.077, -2.726], [8.308, 6.231, -2.726], [4.154, 10.385, -2.726], [4.154, 2.077, -2.726], [4.154, 6.231, -2.726], [0.0, 0.0, -1.363], [8.308, 4.154, -1.363], [8.308, 8.308, -1.363], [4.154, 12.462, -1.363], [4.154, 4.154, -1.363], [4.154, 8.308, -1.363], [6.231, 0.0, 0.0], [6.231, 4.154, 0.0], [6.231, 8.308, 0.0], [2.077, 12.462, 0.0], [2.077, 4.154, 0.0], [2.077, 8.308, 0.0], [6.231, 10.385, 1.597], [6.231, 2.077, 1.597], [6.231, 6.231, 1.597], [2.077, 10.385, 1.597], [2.077, 2.077, 1.597], [2.077, 6.231, 1.597], [0.0, 10.385, 3.195], [8.308, 2.077, 3.195], [8.308, 6.231, 3.195], [4.154, 10.385, 3.195], [4.154, 2.077, 3.195], [4.154, 6.231, 3.195], [0.0, 0.0, 4.557], [8.308, 4.154, 4.557], [8.308, 8.308, 4.557], [4.154, 12.462, 4.557], [4.154, 4.154, 4.557], [4.154, 8.308, 4.557], [6.233, -0.004, 5.919], [6.233, 4.147, 5.918], [6.234, 8.299, 5.921], [2.079, 12.451, 5.92], [2.08, 4.151, 5.921], [2.078, 8.301, 5.917], [2.087, 2.068, 7.518], [2.079, 10.372, 7.527], [6.24, 10.38, 7.521], [6.236, 6.219, 7.526], [6.233, 2.072, 7.526], [2.08, 6.229, 7.528], [8.319, 2.067, 9.111], [4.164, 10.365, 9.114], [4.16, 6.225, 9.122], [8.313, 6.212, 9.124], [4.158, 2.063, 9.121], [8.312, 10.373, 9.123], [4.16, 12.436, 10.48], [0.016, -0.004, 10.483], [4.148, 4.145, 10.485], [0.028, 4.13, 10.495], [8.296, 8.29, 10.49], [4.186, 8.298, 10.502], [6.241, 4.131, 11.829], [2.085, 8.294, 11.829], [6.246, 12.441, 11.843], [2.094, 12.449, 11.858], [2.099, 4.133, 11.891], [6.252, 8.29, 11.907], [6.112, 2.062, 13.477], [1.973, 10.349, 13.487], [2.036, 6.258, 13.512], [6.226, 6.152, 13.529], [6.262, 10.408, 13.546], [2.115, 2.036, 13.55], [8.28, 4.438, 14.976], [4.12, 8.152, 14.974], [8.284, 11.874, 14.985], [4.13, 0.704, 15.003], [4.129, 3.168, 15.031], [8.278, 9.41, 15.055], [8.274, 6.907, 15.08], [4.116, 5.676, 15.087], [4.106, 10.649, 15.086], [8.258, 1.929, 15.086], [6.024, 11.903, 16.041], [6.032, 4.427, 16.039], [1.867, 0.676, 16.045], [1.878, 8.158, 16.044], [1.863, 3.186, 16.064], [6.014, 9.392, 16.076], [6.017, 6.933, 16.095], [1.866, 5.651, 16.102], [1.867, 10.659, 16.111], [6.023, 1.926, 16.111], [3.767, 11.923, 17.188], [7.92, 0.656, 17.188], [3.772, 4.407, 17.192], [7.924, 8.167, 17.195], [7.918, 3.201, 17.193], [3.758, 9.383, 17.201], [3.756, 6.935, 17.212], [7.908, 5.652, 17.214], [3.748, 1.926, 17.21], [7.902, 10.662, 17.212], [1.524, 11.906, 18.269], [5.678, 0.678, 18.271], [1.529, 4.418, 18.276], [5.682, 8.165, 18.278], [5.663, 10.656, 18.267], [1.51, 1.926, 18.265], [5.677, 3.183, 18.266], [5.67, 5.665, 18.271], [1.517, 6.918, 18.27], [1.518, 9.402, 18.273], [3.427, 10.656, 19.365], [7.577, 9.414, 19.376], [3.421, 0.687, 19.378], [7.574, 11.899, 19.384], [3.426, 3.171, 19.378], [7.583, 1.929, 19.36], [3.429, 5.669, 19.367], [7.579, 4.422, 19.383], [3.422, 8.163, 19.386], [7.582, 6.915, 19.374], [5.324, 11.9, 20.465], [1.176, 10.657, 20.459], [5.332, 1.932, 20.456], [1.171, 0.686, 20.466], [5.33, 4.423, 20.459], [1.176, 3.171, 20.461], [5.332, 6.915, 20.46], [1.179, 5.673, 20.46], [5.327, 9.416, 20.467], [1.173, 8.164, 20.461], [7.23, 0.689, 21.562], [3.076, 11.902, 21.564], [7.231, 3.175, 21.56], [3.072, 1.928, 21.564], [7.23, 5.671, 21.557], [3.083, 4.425, 21.555], [7.234, 8.168, 21.559], [3.074, 6.918, 21.556], [7.224, 10.659, 21.567], [3.074, 9.416, 21.564], [0.816, 1.931, 22.664], [4.976, 0.689, 22.644], [0.828, 4.425, 22.628], [4.975, 3.177, 22.643], [0.818, 6.923, 22.65], [4.972, 5.672, 22.645], [0.818, 9.417, 22.643], [4.98, 8.168, 22.634], [0.82, 11.903, 22.649], [4.968, 10.662, 22.669]]}}, {"contact_face": "(311)", "contact_strains_percent": [3.9, -6.0], "area_angstrom2": 51.8, "formula": "As26Cu57Ga12In12", "electron_barrier_eV": 0.02, "hole_barrier_eV": 0.5, "interface_energy_J_per_m2": 0.83, "k_mesh": [6, 4, 1], "largest_force_eV_per_angstrom": 0.021, "relaxation_settled": true, "thickest_mixed_layer_angstrom": 0.0, "contact_atoms": 57, "contact_atoms_over_3.6_angstrom_from_the_semiconductors": 36, "structure_from_the_learned_potential": {"lattice_angstrom": [[4.154, 4.154, 0.0], [-8.308, 4.154, 0.0], [-3.784, 1.615, 37.16]], "species": ["Cu", "Cu", "Cu", "Cu", "Cu", "Cu", "Cu", "Cu", "Cu", "Cu", "Cu", "Cu", "Cu", "Cu", "Cu", "Cu", "Cu", "As", "As", "In", "In", "In", "As", "As", "As", "Ga", "Ga", "Ga", "As", "As", "As", "In", "In", "In", "As", "As", "As", "Ga", "Ga", "Ga", "As", "As", "As", "In", "In", "In", "As", "As", "As", "Ga", "Ga", "Ga", "As", "As", "As", "In", "In", "In", "As", "As", "As", "Ga", "Ga", "Ga", "As", "As", "As", "Cu", "Cu", "Cu", "Cu", "Cu", "Cu", "Cu", "Cu", "Cu", "Cu", "Cu", "Cu", "Cu", "Cu", "Cu", "Cu", "Cu", "Cu", "Cu", "Cu", "Cu", "Cu", "Cu", "Cu", "Cu", "Cu", "Cu", "Cu", "Cu", "Cu", "Cu", "Cu", "Cu", "Cu", "Cu", "Cu", "Cu", "Cu", "Cu", "Cu"], "cartesian_positions_angstrom": [[-2.484, 5.783, -15.259], [-1.663, 1.635, -15.233], [-4.967, 5.763, -15.236], [0.843, 1.653, -15.213], [0.0, 5.775, -15.202], [-6.353, 3.84, -14.182], [-3.888, 3.809, -14.14], [3.614, 3.838, -14.141], [-1.396, 3.851, -14.099], [1.072, 3.888, -14.036], [-0.289, 1.927, -13.054], [-3.624, 6.065, -13.047], [-6.124, 6.102, -13.039], [-2.785, 1.927, -12.971], [-1.143, 6.036, -12.986], [-4.994, 4.144, -11.975], [-7.424, 4.181, -11.98], [-2.487, 4.156, -11.871], [2.55, 4.169, -11.864], [-2.092, 6.561, -10.325], [-6.202, 5.951, -10.311], [-2.104, 2.09, -10.118], [-4.144, 6.232, -8.688], [0.058, 2.099, -8.67], [-0.076, 6.219, -8.644], [-4.138, 4.164, -7.295], [-0.008, -0.002, -7.308], [0.001, 4.154, -7.261], [-6.229, 4.157, -5.939], [2.086, 4.159, -5.927], [-2.077, 4.148, -5.922], [-2.077, 6.231, -4.323], [2.077, 2.077, -4.323], [-2.077, 2.077, -4.323], [0.0, 6.231, -2.726], [-4.154, 6.231, -2.726], [0.0, 2.077, -2.726], [-4.154, 4.154, -1.363], [0.0, 0.0, -1.363], [0.0, 4.154, -1.363], [-6.231, 4.154, 0.0], [2.077, 4.154, 0.0], [-2.077, 4.154, 0.0], [-2.077, 6.231, 1.597], [2.077, 2.077, 1.597], [-2.077, 2.077, 1.597], [0.0, 6.231, 3.195], [-4.154, 6.231, 3.195], [0.0, 2.077, 3.195], [-4.154, 4.154, 4.557], [0.0, 0.0, 4.557], [0.0, 4.154, 4.557], [-6.23, 4.155, 5.926], [2.079, 4.145, 5.929], [-2.079, 4.147, 5.928], [-2.086, 6.23, 7.512], [-2.084, 2.067, 7.521], [-6.219, 6.226, 7.53], [-0.001, 2.077, 9.122], [-0.014, 6.213, 9.125], [-4.142, 6.226, 9.144], [-4.154, 4.13, 10.477], [0.001, 0.014, 10.485], [-0.001, 4.142, 10.49], [-6.234, 4.136, 11.892], [2.079, 4.162, 11.902], [-2.078, 4.047, 11.964], [1.576, 2.067, 13.077], [-1.806, 6.206, 13.081], [-0.99, 2.038, 13.094], [-3.404, 2.038, 13.101], [-4.29, 6.206, 13.164], [-0.63, 4.28, 14.191], [-8.099, 4.304, 14.22], [-3.128, 4.272, 14.24], [-5.613, 4.257, 14.244], [1.859, 4.252, 14.284], [0.438, 2.347, 15.3], [-4.523, 2.323, 15.301], [-2.883, 6.501, 15.336], [-5.352, 6.482, 15.355], [-2.038, 2.341, 15.366], [-4.263, 4.543, 16.422], [-1.774, 4.572, 16.441], [0.712, 4.561, 16.436], [3.215, 4.559, 16.437], [-6.757, 4.574, 16.434], [-3.995, 6.785, 17.546], [-1.508, 6.793, 17.524], [1.815, 2.638, 17.527], [-3.172, 2.638, 17.55], [-0.676, 2.64, 17.54], [-2.914, 4.866, 18.653], [-0.423, 4.875, 18.642], [-5.395, 4.865, 18.631], [2.076, 4.865, 18.637], [0.422, 0.709, 18.621], [-1.811, 2.946, 19.745], [0.683, 2.946, 19.72], [-4.306, 2.952, 19.741], [-5.129, 7.09, 19.726], [-2.641, 7.095, 19.74], [-0.703, 1.007, 20.805], [-6.533, 5.173, 20.822], [0.936, 5.183, 20.831], [-4.047, 5.183, 20.876], [-1.558, 5.173, 20.861]]}, "structure_relaxed_in_r2scan": {"lattice_angstrom": [[4.154, 4.154, 0.0], [-8.308, 4.154, 0.0], [-3.767, 1.637, 37.187]], "species": ["Cu", "Cu", "Cu", "Cu", "Cu", "Cu", "Cu", "Cu", "Cu", "Cu", "Cu", "Cu", "Cu", "Cu", "Cu", "Cu", "Cu", "As", "As", "In", "In", "In", "As", "As", "As", "Ga", "Ga", "Ga", "As", "As", "As", "In", "In", "In", "As", "As", "As", "Ga", "Ga", "Ga", "As", "As", "As", "In", "In", "In", "As", "As", "As", "Ga", "Ga", "Ga", "As", "As", "As", "In", "In", "In", "As", "As", "As", "Ga", "Ga", "Ga", "As", "As", "As", "Cu", "Cu", "Cu", "Cu", "Cu", "Cu", "Cu", "Cu", "Cu", "Cu", "Cu", "Cu", "Cu", "Cu", "Cu", "Cu", "Cu", "Cu", "Cu", "Cu", "Cu", "Cu", "Cu", "Cu", "Cu", "Cu", "Cu", "Cu", "Cu", "Cu", "Cu", "Cu", "Cu", "Cu", "Cu", "Cu", "Cu", "Cu", "Cu", "Cu"], "cartesian_positions_angstrom": [[-2.475, 5.782, -15.244], [-1.66, 1.64, -15.212], [-4.956, 5.762, -15.23], [0.85, 1.656, -15.208], [0.005, 5.777, -15.203], [-6.341, 3.842, -14.179], [-3.874, 3.801, -14.134], [3.632, 3.838, -14.14], [-1.376, 3.852, -14.093], [1.087, 3.887, -14.038], [-0.276, 1.928, -13.046], [-3.609, 6.067, -13.043], [-6.109, 6.099, -13.029], [-2.785, 1.914, -12.941], [-1.124, 6.045, -12.973], [-4.985, 4.147, -11.967], [-7.405, 4.183, -11.976], [-2.485, 4.158, -11.888], [2.567, 4.156, -11.87], [-2.096, 6.556, -10.341], [-6.222, 5.952, -10.319], [-2.118, 2.08, -10.14], [-4.151, 6.23, -8.676], [0.04, 2.102, -8.654], [-0.084, 6.213, -8.627], [-4.142, 4.167, -7.289], [-0.018, -0.006, -7.303], [-0.008, 4.149, -7.258], [-6.237, 4.158, -5.932], [2.076, 4.159, -5.92], [-2.083, 4.149, -5.912], [-2.077, 6.231, -4.323], [2.077, 2.077, -4.323], [-2.077, 2.077, -4.323], [0.0, 6.231, -2.726], [-4.154, 6.231, -2.726], [0.0, 2.077, -2.726], [-4.154, 4.154, -1.363], [0.0, 0.0, -1.363], [0.0, 4.154, -1.363], [-6.231, 4.154, 0.0], [2.077, 4.154, 0.0], [-2.077, 4.154, 0.0], [-2.077, 6.231, 1.597], [2.077, 2.077, 1.597], [-2.077, 2.077, 1.597], [0.0, 6.231, 3.195], [-4.154, 6.231, 3.195], [0.0, 2.077, 3.195], [-4.154, 4.154, 4.557], [0.0, 0.0, 4.557], [0.0, 4.154, 4.557], [-6.23, 4.155, 5.92], [2.081, 4.147, 5.919], [-2.079, 4.152, 5.918], [-2.08, 6.231, 7.514], [-2.076, 2.072, 7.513], [-6.215, 6.227, 7.526], [0.004, 2.085, 9.103], [-0.002, 6.221, 9.111], [-4.138, 6.228, 9.134], [-4.141, 4.133, 10.488], [0.004, 0.023, 10.481], [0.003, 4.149, 10.486], [-6.228, 4.138, 11.871], [2.089, 4.154, 11.888], [-2.063, 4.045, 11.952], [1.556, 2.057, 13.072], [-1.831, 6.203, 13.075], [-1.014, 2.024, 13.092], [-3.427, 2.026, 13.1], [-4.306, 6.206, 13.165], [-0.643, 4.266, 14.183], [-8.113, 4.293, 14.214], [-3.135, 4.262, 14.219], [-5.627, 4.252, 14.232], [1.855, 4.242, 14.274], [0.418, 2.339, 15.293], [-4.543, 2.318, 15.29], [-2.906, 6.486, 15.333], [-5.37, 6.468, 15.355], [-2.059, 2.333, 15.358], [-4.268, 4.534, 16.412], [-1.783, 4.557, 16.445], [0.698, 4.562, 16.423], [3.206, 4.552, 16.436], [-6.766, 4.56, 16.43], [-3.996, 6.786, 17.554], [-1.512, 6.785, 17.526], [1.806, 2.636, 17.528], [-3.178, 2.635, 17.558], [-0.683, 2.635, 17.544], [-2.912, 4.87, 18.66], [-0.411, 4.879, 18.637], [-5.387, 4.87, 18.634], [2.08, 4.867, 18.649], [0.426, 0.712, 18.622], [-1.805, 2.957, 19.765], [0.688, 2.954, 19.738], [-4.302, 2.961, 19.765], [-5.125, 7.098, 19.745], [-2.628, 7.104, 19.761], [-0.678, 1.023, 20.82], [-6.517, 5.194, 20.841], [0.955, 5.201, 20.845], [-4.024, 5.197, 20.897], [-1.53, 5.189, 20.875]]}}, {"contact_face": "(100)", "contact_strains_percent": [1.9, 1.9], "area_angstrom2": 86.3, "formula": "As44Cu103Ga20In25", "electron_barrier_eV": 0.2, "hole_barrier_eV": 0.32, "interface_energy_J_per_m2": 1.1, "k_mesh": [4, 4, 1], "largest_force_eV_per_angstrom": 0.034, "relaxation_settled": true, "thickest_mixed_layer_angstrom": 0.1, "contact_atoms": 103, "contact_atoms_over_3.6_angstrom_from_the_semiconductors": 70, "structure_from_the_learned_potential": {"lattice_angstrom": [[4.154, 8.308, 0.0], [-8.308, 4.154, 0.0], [3.508, 0.49, 40.543]], "species": ["Cu", "Cu", "Cu", "Cu", "Cu", "Cu", "Cu", "Cu", "Cu", "Cu", "Cu", "Cu", "Cu", "Cu", "Cu", "Cu", "Cu", "Cu", "Cu", "Cu", "As", "Cu", "Cu", "Cu", "Cu", "Cu", "As", "As", "In", "In", "In", "In", "In", "As", "As", "As", "As", "As", "Ga", "Ga", "Ga", "Ga", "Ga", "As", "As", "As", "As", "As", "In", "In", "In", "In", "In", "As", "As", "As", "As", "As", "Ga", "Ga", "Ga", "Ga", "Ga", "As", "As", "As", "As", "As", "In", "In", "In", "In", "In", "As", "As", "As", "As", "As", "Ga", "Ga", "Ga", "Ga", "Ga", "As", "As", "As", "As", "As", "In", "In", "In", "In", "In", "As", "As", "As", "As", "As", "Ga", "Ga", "Ga", "Ga", "Ga", "As", "As", "As", "As", "As", "In", "In", "In", "In", "In", "As", "Cu", "Cu", "Cu", "Cu", "Cu", "Cu", "Cu", "Cu", "Cu", "Cu", "Cu", "Cu", "Cu", "Cu", "Cu", "Cu", "Cu", "Cu", "Cu", "Cu", "Cu", "Cu", "Cu", "Cu", "Cu", "Cu", "Cu", "Cu", "Cu", "Cu", "Cu", "Cu", "Cu", "Cu", "Cu", "Cu", "Cu", "Cu", "Cu", "Cu", "Cu", "Cu", "Cu", "Cu", "Cu", "Cu", "Cu", "Cu", "Cu", "Cu", "Cu", "Cu", "Cu", "Cu", "Cu", "Cu", "Cu", "Cu", "Cu", "Cu", "Cu", "Cu", "Cu", "Cu", "Cu", "Cu", "Cu", "Cu", "Cu", "Cu", "Cu", "Cu", "Cu", "Cu", "Cu", "Cu", "Cu", "Cu"], "cartesian_positions_angstrom": [[-2.661, 8.803, -14.434], [-2.359, 6.28, -14.429], [-2.043, 3.708, -14.409], [0.537, 4.016, -14.413], [-4.925, 5.914, -14.402], [-5.222, 8.474, -14.386], [2.764, 6.931, -14.395], [-1.717, 1.129, -14.392], [0.247, 6.608, -14.393], [-4.653, 3.379, -14.381], [-7.488, 5.586, -14.378], [-0.064, 9.093, -14.378], [-3.018, 11.376, -14.363], [-0.85, 5.218, -12.715], [-3.556, 4.865, -12.706], [-6.384, 6.948, -12.68], [1.633, 5.488, -12.673], [-0.582, 2.598, -12.669], [-3.194, 2.262, -12.66], [-4.116, 9.957, -12.653], [-1.568, 10.147, -12.637], [-3.686, 7.368, -12.616], [-1.193, 7.671, -12.626], [3.835, 8.383, -12.606], [1.396, 8.017, -12.503], [-6.101, 4.451, -12.508], [-2.048, 3.842, -11.2], [-5.306, 8.382, -11.15], [-2.137, 6.543, -10.396], [-2.089, 1.327, -10.227], [2.039, 6.657, -10.203], [-6.254, 5.81, -10.213], [-2.072, 11.092, -10.128], [-0.082, 6.275, -8.699], [0.009, 10.343, -8.666], [-0.028, 2.0, -8.657], [-4.162, 10.481, -8.618], [-4.133, 6.214, -8.672], [-4.039, 4.137, -7.302], [-4.192, 8.307, -7.329], [0.034, 0.022, -7.186], [-0.014, 4.158, -7.37], [-0.08, 8.298, -7.262], [-6.152, 4.153, -5.915], [2.052, 4.159, -5.96], [2.047, 8.311, -5.911], [-2.021, 4.15, -5.912], [-2.139, 8.308, -5.911], [-2.077, 10.385, -4.323], [-6.231, 6.231, -4.323], [2.077, 6.231, -4.323], [-2.077, 2.077, -4.323], [-2.077, 6.231, -4.323], [-4.154, 2.077, -2.726], [-4.154, 6.231, -2.726], [-4.154, 10.385, -2.726], [0.0, 2.077, -2.726], [0.0, 6.231, -2.726], [-4.154, 4.154, -1.363], [-4.154, 8.308, -1.363], [0.0, 0.0, -1.363], [0.0, 4.154, -1.363], [0.0, 8.308, -1.363], [-6.231, 4.154, 0.0], [2.077, 4.154, 0.0], [2.077, 8.308, 0.0], [-2.077, 4.154, 0.0], [-2.077, 8.308, 0.0], [-2.077, 10.385, 1.597], [-6.231, 6.231, 1.597], [2.077, 6.231, 1.597], [-2.077, 2.077, 1.597], [-2.077, 6.231, 1.597], [-4.154, 2.077, 3.195], [-4.154, 6.231, 3.195], [-4.154, 10.385, 3.195], [0.0, 2.077, 3.195], [0.0, 6.231, 3.195], [-4.154, 4.154, 4.557], [-4.154, 8.308, 4.557], [0.0, 0.0, 4.557], [0.0, 4.154, 4.557], [0.0, 8.308, 4.557], [-6.231, 4.152, 5.921], [2.076, 4.163, 5.928], [2.076, 8.306, 5.925], [-2.072, 4.143, 5.925], [-2.08, 8.291, 5.925], [-2.095, 10.376, 7.508], [-6.235, 6.234, 7.514], [-2.066, 6.212, 7.53], [2.07, 6.239, 7.537], [-2.079, 2.071, 7.532], [-4.155, 6.183, 9.1], [-0.021, 10.318, 9.108], [-4.156, 10.436, 9.124], [0.004, 2.1, 9.133], [0.002, 6.232, 9.162], [-4.124, 8.305, 10.383], [-4.211, 4.068, 10.447], [-0.007, 4.162, 10.522], [-0.014, 0.06, 10.529], [0.03, 8.288, 10.556], [-6.134, 8.287, 11.8], [-2.163, 4.116, 11.819], [-2.116, 8.315, 11.844], [-6.243, 4.152, 11.913], [2.102, 8.35, 11.965], [-2.613, 6.22, 13.354], [2.591, 6.174, 13.432], [-5.789, 6.276, 13.461], [-2.371, 10.348, 13.508], [-2.169, 2.168, 13.593], [-0.02, 5.401, 14.276], [-4.064, 6.125, 15.564], [-4.246, 8.712, 15.598], [-4.498, 11.197, 15.621], [-3.645, 3.516, 15.655], [1.512, 4.065, 15.664], [-1.087, 3.742, 15.671], [-0.771, 1.259, 15.728], [0.838, 9.355, 15.727], [1.212, 6.832, 15.73], [-1.706, 9.059, 15.743], [-1.486, 6.518, 15.754], [-6.155, 3.251, 15.781], [-6.58, 5.731, 15.824], [-2.563, 4.983, 17.387], [-2.896, 7.57, 17.408], [0.035, 5.29, 17.382], [2.624, 5.61, 17.405], [-5.377, 7.244, 17.422], [-5.037, 4.672, 17.446], [-0.277, 7.9, 17.433], [2.296, 8.169, 17.449], [-7.661, 4.307, 17.474], [-2.199, 2.445, 17.47], [-3.174, 10.094, 17.48], [-0.581, 10.438, 17.492], [0.336, 2.733, 17.486], [-4.615, 11.201, 19.212], [-0.768, 1.306, 19.213], [-1.727, 8.972, 19.19], [-6.192, 3.232, 19.199], [-6.499, 5.785, 19.174], [1.473, 4.2, 19.164], [1.15, 6.725, 19.152], [0.85, 9.294, 19.2], [-3.629, 3.56, 19.217], [-3.952, 6.115, 19.181], [-4.288, 8.661, 19.211], [-1.092, 3.898, 19.173], [-1.411, 6.425, 19.126], [-7.632, 4.352, 20.923], [0.362, 2.764, 20.912], [-0.603, 10.409, 20.925], [-5.074, 4.675, 20.928], [-5.401, 7.227, 20.922], [2.575, 5.621, 20.938], [2.262, 8.166, 20.936], [-2.194, 2.436, 20.931], [-2.513, 5.004, 20.93], [-2.832, 7.537, 20.921], [-3.161, 10.096, 20.929], [0.03, 5.315, 20.919], [-0.285, 7.844, 20.913], [-6.515, 5.796, 22.658], [1.473, 4.188, 22.67], [-3.64, 3.546, 22.65], [-3.961, 6.116, 22.661], [-4.278, 8.66, 22.667], [-4.593, 11.21, 22.662], [-0.756, 1.318, 22.648], [-1.075, 3.875, 22.657], [-1.4, 6.428, 22.676], [-1.726, 8.974, 22.657], [-6.194, 3.228, 22.651], [1.145, 6.738, 22.681], [0.827, 9.292, 22.658], [-5.402, 7.218, 24.41], [2.601, 5.633, 24.413], [-2.54, 4.98, 24.393], [-2.846, 7.535, 24.413], [-3.144, 10.106, 24.408], [-7.624, 4.355, 24.378], [0.348, 2.751, 24.421], [0.023, 5.289, 24.416], [-0.291, 7.872, 24.407], [-0.611, 10.424, 24.403], [-5.069, 4.662, 24.384], [2.293, 8.188, 24.385], [-2.199, 2.432, 24.368]]}, "structure_relaxed_in_r2scan": {"lattice_angstrom": [[4.154, 8.308, 0.0], [-8.308, 4.154, 0.0], [3.517, 0.488, 40.514]], "species": ["Cu", "Cu", "Cu", "Cu", "Cu", "Cu", "Cu", "Cu", "Cu", "Cu", "Cu", "Cu", "Cu", "Cu", "Cu", "Cu", "Cu", "Cu", "Cu", "Cu", "As", "Cu", "Cu", "Cu", "Cu", "Cu", "As", "As", "In", "In", "In", "In", "In", "As", "As", "As", "As", "As", "Ga", "Ga", "Ga", "Ga", "Ga", "As", "As", "As", "As", "As", "In", "In", "In", "In", "In", "As", "As", "As", "As", "As", "Ga", "Ga", "Ga", "Ga", "Ga", "As", "As", "As", "As", "As", "In", "In", "In", "In", "In", "As", "As", "As", "As", "As", "Ga", "Ga", "Ga", "Ga", "Ga", "As", "As", "As", "As", "As", "In", "In", "In", "In", "In", "As", "As", "As", "As", "As", "Ga", "Ga", "Ga", "Ga", "Ga", "As", "As", "As", "As", "As", "In", "In", "In", "In", "In", "As", "Cu", "Cu", "Cu", "Cu", "Cu", "Cu", "Cu", "Cu", "Cu", "Cu", "Cu", "Cu", "Cu", "Cu", "Cu", "Cu", "Cu", "Cu", "Cu", "Cu", "Cu", "Cu", "Cu", "Cu", "Cu", "Cu", "Cu", "Cu", "Cu", "Cu", "Cu", "Cu", "Cu", "Cu", "Cu", "Cu", "Cu", "Cu", "Cu", "Cu", "Cu", "Cu", "Cu", "Cu", "Cu", "Cu", "Cu", "Cu", "Cu", "Cu", "Cu", "Cu", "Cu", "Cu", "Cu", "Cu", "Cu", "Cu", "Cu", "Cu", "Cu", "Cu", "Cu", "Cu", "Cu", "Cu", "Cu", "Cu", "Cu", "Cu", "Cu", "Cu", "Cu", "Cu", "Cu", "Cu", "Cu", "Cu"], "cartesian_positions_angstrom": [[-2.674, 8.802, -14.438], [-2.366, 6.27, -14.415], [-2.056, 3.707, -14.402], [0.529, 4.01, -14.4], [-4.92, 5.924, -14.375], [-5.234, 8.48, -14.368], [2.762, 6.93, -14.394], [-1.72, 1.137, -14.392], [0.243, 6.594, -14.393], [-4.648, 3.385, -14.362], [-7.493, 5.596, -14.37], [-0.054, 9.098, -14.378], [-3.023, 11.384, -14.37], [-0.85, 5.205, -12.705], [-3.559, 4.865, -12.682], [-6.398, 6.957, -12.672], [1.626, 5.494, -12.663], [-0.601, 2.594, -12.656], [-3.188, 2.258, -12.646], [-4.122, 9.982, -12.656], [-1.57, 10.128, -12.644], [-3.682, 7.375, -12.622], [-1.173, 7.66, -12.632], [3.833, 8.381, -12.606], [1.39, 8.021, -12.507], [-6.111, 4.461, -12.504], [-2.052, 3.856, -11.179], [-5.287, 8.374, -11.162], [-2.139, 6.559, -10.414], [-2.07, 1.316, -10.248], [2.034, 6.659, -10.227], [-6.244, 5.802, -10.22], [-2.063, 11.089, -10.133], [-0.084, 6.281, -8.692], [0.021, 10.344, -8.659], [-0.029, 2.001, -8.65], [-4.162, 10.468, -8.629], [-4.122, 6.208, -8.66], [-4.041, 4.132, -7.295], [-4.189, 8.306, -7.327], [0.034, 0.017, -7.191], [-0.015, 4.156, -7.366], [-0.08, 8.302, -7.259], [-6.152, 4.151, -5.914], [2.048, 4.159, -5.958], [2.046, 8.31, -5.914], [-2.018, 4.152, -5.909], [-2.14, 8.309, -5.909], [-2.077, 10.385, -4.323], [-6.231, 6.231, -4.323], [2.077, 6.231, -4.323], [-2.077, 2.077, -4.323], [-2.077, 6.231, -4.323], [-4.154, 2.077, -2.726], [-4.154, 6.231, -2.726], [-4.154, 10.385, -2.726], [0.0, 2.077, -2.726], [0.0, 6.231, -2.726], [-4.154, 4.154, -1.363], [-4.154, 8.308, -1.363], [0.0, 0.0, -1.363], [0.0, 4.154, -1.363], [0.0, 8.308, -1.363], [-6.231, 4.154, 0.0], [2.077, 4.154, 0.0], [2.077, 8.308, 0.0], [-2.077, 4.154, 0.0], [-2.077, 8.308, 0.0], [-2.077, 10.385, 1.597], [-6.231, 6.231, 1.597], [2.077, 6.231, 1.597], [-2.077, 2.077, 1.597], [-2.077, 6.231, 1.597], [-4.154, 2.077, 3.195], [-4.154, 6.231, 3.195], [-4.154, 10.385, 3.195], [0.0, 2.077, 3.195], [0.0, 6.231, 3.195], [-4.154, 4.154, 4.557], [-4.154, 8.308, 4.557], [0.0, 0.0, 4.557], [0.0, 4.154, 4.557], [0.0, 8.308, 4.557], [-6.232, 4.155, 5.917], [2.075, 4.167, 5.925], [2.074, 8.309, 5.922], [-2.074, 4.149, 5.922], [-2.083, 8.294, 5.922], [-2.104, 10.379, 7.507], [-6.232, 6.237, 7.513], [-2.071, 6.216, 7.535], [2.066, 6.242, 7.539], [-2.084, 2.076, 7.529], [-4.161, 6.189, 9.109], [-0.028, 10.324, 9.101], [-4.163, 10.444, 9.126], [0.002, 2.108, 9.124], [-0.004, 6.236, 9.168], [-4.133, 8.315, 10.399], [-4.226, 4.069, 10.452], [-0.011, 4.159, 10.528], [-0.018, 0.074, 10.526], [0.013, 8.302, 10.554], [-6.154, 8.304, 11.812], [-2.171, 4.116, 11.812], [-2.122, 8.339, 11.849], [-6.258, 4.154, 11.912], [2.09, 8.359, 11.953], [-2.623, 6.228, 13.354], [2.588, 6.193, 13.451], [-5.773, 6.275, 13.482], [-2.448, 10.365, 13.545], [-2.158, 2.175, 13.614], [-0.044, 5.396, 14.305], [-4.052, 6.119, 15.58], [-4.231, 8.7, 15.6], [-4.485, 11.201, 15.629], [-3.643, 3.515, 15.664], [1.525, 4.062, 15.655], [-1.07, 3.722, 15.682], [-0.765, 1.238, 15.734], [0.841, 9.336, 15.732], [1.225, 6.824, 15.72], [-1.68, 9.056, 15.741], [-1.496, 6.535, 15.753], [-6.13, 3.254, 15.791], [-6.584, 5.724, 15.836], [-2.548, 4.986, 17.388], [-2.885, 7.575, 17.418], [0.038, 5.291, 17.382], [2.629, 5.599, 17.401], [-5.378, 7.242, 17.422], [-5.028, 4.673, 17.455], [-0.268, 7.88, 17.432], [2.297, 8.146, 17.452], [-7.652, 4.299, 17.476], [-2.193, 2.434, 17.468], [-3.156, 10.094, 17.474], [-0.573, 10.43, 17.489], [0.343, 2.731, 17.485], [-4.608, 11.19, 19.202], [-0.762, 1.298, 19.198], [-1.714, 8.971, 19.18], [-6.181, 3.232, 19.187], [-6.5, 5.783, 19.173], [1.476, 4.191, 19.156], [1.155, 6.714, 19.155], [0.85, 9.286, 19.188], [-3.62, 3.556, 19.203], [-3.95, 6.118, 19.168], [-4.283, 8.663, 19.198], [-1.084, 3.892, 19.162], [-1.404, 6.424, 19.137], [-7.628, 4.345, 20.908], [0.358, 2.762, 20.915], [-0.594, 10.409, 20.927], [-5.063, 4.673, 20.916], [-5.398, 7.229, 20.907], [2.578, 5.619, 20.935], [2.27, 8.165, 20.927], [-2.191, 2.428, 20.92], [-2.514, 5.001, 20.913], [-2.83, 7.54, 20.908], [-3.152, 10.091, 20.922], [0.034, 5.306, 20.909], [-0.277, 7.841, 20.907], [-6.508, 5.796, 22.64], [1.474, 4.187, 22.658], [-3.631, 3.548, 22.649], [-3.955, 6.119, 22.648], [-4.271, 8.66, 22.659], [-4.589, 11.206, 22.652], [-0.751, 1.311, 22.642], [-1.084, 3.876, 22.643], [-1.4, 6.426, 22.657], [-1.718, 8.968, 22.648], [-6.195, 3.227, 22.636], [1.15, 6.73, 22.672], [0.836, 9.288, 22.65], [-5.396, 7.219, 24.39], [2.605, 5.622, 24.402], [-2.533, 4.989, 24.386], [-2.835, 7.536, 24.403], [-3.139, 10.097, 24.386], [-7.62, 4.35, 24.362], [0.345, 2.755, 24.392], [0.02, 5.288, 24.399], [-0.291, 7.867, 24.398], [-0.608, 10.422, 24.382], [-5.068, 4.666, 24.364], [2.296, 8.183, 24.375], [-2.19, 2.43, 24.363]]}}, {"contact_face": "(100)", "contact_strains_percent": [1.9, 1.9], "area_angstrom2": 86.3, "formula": "As38Cu107Ga17In20", "electron_barrier_eV": -0.02, "hole_barrier_eV": 0.54, "interface_energy_J_per_m2": 1.22, "k_mesh": [4, 4, 1], "largest_force_eV_per_angstrom": 0.043, "relaxation_settled": true, "thickest_mixed_layer_angstrom": 0.3, "contact_atoms": 107, "contact_atoms_over_3.6_angstrom_from_the_semiconductors": 71, "structure_from_the_learned_potential": {"lattice_angstrom": [[4.154, 8.308, 0.0], [-8.308, 4.154, 0.0], [1.826, -2.869, 36.349]], "species": ["Cu", "Cu", "Cu", "Cu", "Cu", "Cu", "Cu", "Cu", "Cu", "Cu", "Cu", "Cu", "Cu", "Cu", "Cu", "Cu", "Cu", "Cu", "Cu", "Cu", "Cu", "Cu", "Cu", "Cu", "Cu", "Cu", "As", "As", "As", "Cu", "Cu", "In", "In", "In", "In", "In", "As", "As", "As", "As", "As", "Ga", "Ga", "Ga", "Ga", "Ga", "As", "As", "As", "As", "As", "In", "In", "In", "In", "In", "As", "As", "As", "As", "As", "Ga", "Ga", "Ga", "Ga", "Ga", "As", "As", "As", "As", "As", "In", "In", "In", "In", "In", "As", "As", "As", "As", "As", "Ga", "Ga", "Ga", "Ga", "Ga", "As", "As", "As", "As", "As", "In", "In", "In", "In", "In", "As", "As", "Ga", "As", "Ga", "As", "As", "Cu", "Cu", "Cu", "Cu", "Cu", "Cu", "Cu", "Cu", "Cu", "Cu", "Cu", "Cu", "Cu", "Cu", "Cu", "Cu", "Cu", "Cu", "Cu", "Cu", "Cu", "Cu", "Cu", "Cu", "Cu", "Cu", "Cu", "Cu", "Cu", "Cu", "Cu", "Cu", "Cu", "Cu", "Cu", "Cu", "Cu", "Cu", "Cu", "Cu", "Cu", "Cu", "Cu", "Cu", "Cu", "Cu", "Cu", "Cu", "Cu", "Cu", "Cu", "Cu", "Cu", "Cu", "Cu", "Cu", "Cu", "Cu", "Cu", "Cu", "Cu", "Cu", "Cu", "Cu", "Cu", "Cu", "Cu", "Cu", "Cu", "Cu", "Cu", "Cu", "Cu", "Cu", "Cu", "Cu", "Cu", "Cu", "Cu"], "cartesian_positions_angstrom": [[-3.51, 11.558, -14.658], [-0.594, 1.388, -14.656], [1.29, 8.381, -14.647], [-5.432, 4.546, -14.621], [-1.914, 3.632, -14.621], [-4.174, 2.292, -14.625], [2.568, 6.096, -14.624], [-0.946, 7.125, -14.61], [-2.229, 9.289, -14.606], [-3.206, 5.879, -14.599], [-6.709, 6.823, -14.596], [0.36, 4.891, -14.595], [-4.484, 8.042, -14.556], [3.117, 7.899, -12.963], [-2.335, 1.86, -12.943], [-1.83, 10.998, -12.9], [-3.709, 4.099, -12.882], [-1.419, 5.488, -12.89], [-7.236, 5.046, -12.88], [0.849, 6.571, -12.859], [-4.029, 9.803, -12.868], [-0.082, 3.152, -12.858], [-4.99, 6.292, -12.832], [-0.457, 8.819, -12.817], [-2.744, 7.605, -12.755], [2.114, 4.376, -12.699], [1.48, 8.364, -11.326], [-1.836, 3.745, -11.348], [-5.567, 4.392, -11.232], [-4.131, 2.362, -11.112], [-3.64, 11.571, -11.08], [-2.265, 9.294, -10.692], [-6.319, 6.953, -10.485], [1.973, 5.789, -10.344], [-2.122, 6.342, -10.319], [-2.048, 1.868, -9.388], [-4.115, 10.396, -8.877], [-4.262, 6.287, -8.759], [-0.047, 6.182, -8.667], [-0.352, 10.371, -8.64], [0.302, 2.074, -8.509], [-4.233, 4.217, -7.344], [-4.117, 8.307, -7.35], [0.091, -0.092, -7.285], [-0.014, 4.187, -7.208], [-0.01, 8.258, -7.295], [-6.214, 4.142, -5.883], [2.117, 4.18, -5.93], [2.11, 8.302, -5.965], [-2.138, 4.149, -5.942], [-2.079, 8.307, -5.924], [-2.077, 10.385, -4.323], [-6.231, 6.231, -4.323], [2.077, 6.231, -4.323], [-2.077, 2.077, -4.323], [-2.077, 6.231, -4.323], [-4.154, 2.077, -2.726], [-4.154, 6.231, -2.726], [-4.154, 10.385, -2.726], [0.0, 2.077, -2.726], [0.0, 6.231, -2.726], [-4.154, 4.154, -1.363], [-4.154, 8.308, -1.363], [0.0, 0.0, -1.363], [0.0, 4.154, -1.363], [0.0, 8.308, -1.363], [-6.231, 4.154, 0.0], [2.077, 4.154, 0.0], [2.077, 8.308, 0.0], [-2.077, 4.154, 0.0], [-2.077, 8.308, 0.0], [-2.077, 10.385, 1.597], [-6.231, 6.231, 1.597], [2.077, 6.231, 1.597], [-2.077, 2.077, 1.597], [-2.077, 6.231, 1.597], [-4.154, 2.077, 3.195], [-4.154, 6.231, 3.195], [-4.154, 10.385, 3.195], [0.0, 2.077, 3.195], [0.0, 6.231, 3.195], [-4.154, 4.154, 4.557], [-4.154, 8.308, 4.557], [0.0, 0.0, 4.557], [0.0, 4.154, 4.557], [0.0, 8.308, 4.557], [-6.267, 4.162, 5.996], [2.109, 4.182, 5.977], [2.064, 8.301, 5.951], [-2.074, 4.062, 5.855], [-2.07, 8.288, 5.913], [-1.978, 6.11, 7.38], [-1.978, 2.085, 7.582], [-6.164, 6.266, 7.613], [-2.073, 10.345, 7.563], [1.932, 6.261, 7.641], [-4.107, 2.471, 9.151], [0.083, 2.489, 9.353], [3.552, 7.39, 9.524], [-4.214, 5.685, 9.446], [-0.081, 5.213, 9.26], [0.121, 8.22, 9.624], [-3.469, 9.225, 9.642], [-2.09, 7.018, 9.739], [-4.787, 3.896, 11.114], [-6.152, 6.112, 11.154], [-0.087, 0.785, 11.186], [-2.945, 11.023, 11.245], [-5.296, 9.639, 11.253], [0.854, 4.186, 11.271], [-4.019, 7.408, 11.263], [-1.38, 2.958, 11.324], [1.832, 7.782, 11.31], [-2.566, 5.172, 11.325], [-1.686, 8.787, 11.356], [0.578, 9.988, 11.354], [-0.343, 6.444, 11.403], [-6.616, 4.409, 12.957], [3.59, 7.31, 12.982], [-4.425, 5.647, 13.004], [-3.119, 3.443, 13.037], [0.425, 2.45, 13.04], [-1.213, 10.542, 13.036], [-3.472, 9.193, 13.024], [1.392, 5.96, 13.047], [-5.704, 7.877, 13.016], [-2.188, 6.959, 13.04], [-0.877, 4.694, 13.067], [-1.821, 1.217, 13.062], [0.073, 8.258, 13.086], [-5.185, 9.675, 14.769], [1.845, 7.747, 14.769], [-0.402, 6.474, 14.76], [-1.702, 8.733, 14.756], [-2.976, 10.966, 14.754], [-0.066, 0.713, 14.772], [-1.352, 2.958, 14.792], [0.55, 10.008, 14.782], [-4.886, 3.934, 14.786], [-6.153, 6.138, 14.786], [0.88, 4.226, 14.79], [-2.655, 5.198, 14.774], [-3.938, 7.425, 14.758], [3.592, 7.274, 16.518], [-1.841, 1.196, 16.504], [0.069, 8.235, 16.5], [-1.216, 10.469, 16.511], [-6.641, 4.39, 16.526], [0.397, 2.474, 16.521], [-0.886, 4.725, 16.508], [-3.122, 3.438, 16.512], [-4.398, 5.683, 16.523], [-5.671, 7.919, 16.512], [1.356, 6.0, 16.508], [-2.162, 6.964, 16.499], [-3.438, 9.193, 16.511], [-0.094, 0.727, 18.262], [-1.367, 2.954, 18.25], [0.558, 9.985, 18.249], [-4.88, 3.914, 18.247], [-6.157, 6.165, 18.25], [0.872, 4.238, 18.246], [-0.402, 6.479, 18.242], [-2.639, 5.193, 18.238], [-3.911, 7.437, 18.253], [-5.194, 9.677, 18.254], [1.832, 7.759, 18.255], [-1.682, 8.711, 18.258], [-2.964, 10.948, 18.272], [0.394, 2.497, 20.002], [-0.893, 4.715, 19.977], [-3.128, 3.449, 19.994], [-4.39, 5.666, 19.975], [-5.672, 7.909, 19.984], [1.349, 5.985, 19.977], [0.071, 8.218, 19.993], [-2.157, 6.92, 19.989], [-3.44, 9.181, 19.997], [3.586, 7.288, 20.008], [-1.848, 1.217, 20.014], [-1.187, 10.478, 19.986], [-6.631, 4.432, 19.987]]}, "structure_relaxed_in_r2scan": {"lattice_angstrom": [[4.154, 8.308, 0.0], [-8.308, 4.154, 0.0], [1.819, -2.878, 36.319]], "species": ["Cu", "Cu", "Cu", "Cu", "Cu", "Cu", "Cu", "Cu", "Cu", "Cu", "Cu", "Cu", "Cu", "Cu", "Cu", "Cu", "Cu", "Cu", "Cu", "Cu", "Cu", "Cu", "Cu", "Cu", "Cu", "Cu", "As", "As", "As", "Cu", "Cu", "In", "In", "In", "In", "In", "As", "As", "As", "As", "As", "Ga", "Ga", "Ga", "Ga", "Ga", "As", "As", "As", "As", "As", "In", "In", "In", "In", "In", "As", "As", "As", "As", "As", "Ga", "Ga", "Ga", "Ga", "Ga", "As", "As", "As", "As", "As", "In", "In", "In", "In", "In", "As", "As", "As", "As", "As", "Ga", "Ga", "Ga", "Ga", "Ga", "As", "As", "As", "As", "As", "In", "In", "In", "In", "In", "As", "As", "Ga", "As", "Ga", "As", "As", "Cu", "Cu", "Cu", "Cu", "Cu", "Cu", "Cu", "Cu", "Cu", "Cu", "Cu", "Cu", "Cu", "Cu", "Cu", "Cu", "Cu", "Cu", "Cu", "Cu", "Cu", "Cu", "Cu", "Cu", "Cu", "Cu", "Cu", "Cu", "Cu", "Cu", "Cu", "Cu", "Cu", "Cu", "Cu", "Cu", "Cu", "Cu", "Cu", "Cu", "Cu", "Cu", "Cu", "Cu", "Cu", "Cu", "Cu", "Cu", "Cu", "Cu", "Cu", "Cu", "Cu", "Cu", "Cu", "Cu", "Cu", "Cu", "Cu", "Cu", "Cu", "Cu", "Cu", "Cu", "Cu", "Cu", "Cu", "Cu", "Cu", "Cu", "Cu", "Cu", "Cu", "Cu", "Cu", "Cu", "Cu", "Cu", "Cu"], "cartesian_positions_angstrom": [[-3.515, 11.566, -14.636], [-0.594, 1.394, -14.633], [1.3, 8.381, -14.625], [-5.44, 4.542, -14.603], [-1.913, 3.634, -14.599], [-4.168, 2.294, -14.609], [2.565, 6.111, -14.616], [-0.938, 7.13, -14.603], [-2.233, 9.296, -14.605], [-3.21, 5.875, -14.588], [-6.71, 6.821, -14.596], [0.352, 4.9, -14.593], [-4.482, 8.049, -14.562], [3.113, 7.904, -12.94], [-2.34, 1.86, -12.922], [-1.832, 10.985, -12.892], [-3.713, 4.103, -12.866], [-1.423, 5.501, -12.887], [-7.234, 5.063, -12.856], [0.836, 6.567, -12.854], [-4.044, 9.798, -12.861], [-0.066, 3.152, -12.851], [-4.975, 6.317, -12.83], [-0.465, 8.819, -12.82], [-2.752, 7.602, -12.771], [2.11, 4.385, -12.724], [1.43, 8.359, -11.32], [-1.795, 3.759, -11.353], [-5.567, 4.395, -11.231], [-4.138, 2.366, -11.109], [-3.618, 11.545, -11.092], [-2.252, 9.268, -10.697], [-6.366, 6.954, -10.515], [2.012, 5.793, -10.376], [-2.147, 6.347, -10.321], [-2.053, 1.861, -9.422], [-4.1, 10.404, -8.862], [-4.287, 6.281, -8.751], [-0.037, 6.173, -8.672], [-0.359, 10.37, -8.623], [0.284, 2.077, -8.501], [-4.227, 4.217, -7.342], [-4.117, 8.304, -7.354], [0.091, -0.087, -7.283], [-0.02, 4.189, -7.209], [-0.002, 8.249, -7.302], [-6.211, 4.142, -5.88], [2.115, 4.177, -5.926], [2.109, 8.302, -5.959], [-2.138, 4.152, -5.933], [-2.074, 8.307, -5.925], [-2.077, 10.385, -4.323], [-6.231, 6.231, -4.323], [2.077, 6.231, -4.323], [-2.077, 2.077, -4.323], [-2.077, 6.231, -4.323], [-4.154, 2.077, -2.726], [-4.154, 6.231, -2.726], [-4.154, 10.385, -2.726], [0.0, 2.077, -2.726], [0.0, 6.231, -2.726], [-4.154, 4.154, -1.363], [-4.154, 8.308, -1.363], [0.0, 0.0, -1.363], [0.0, 4.154, -1.363], [0.0, 8.308, -1.363], [-6.231, 4.154, 0.0], [2.077, 4.154, 0.0], [2.077, 8.308, 0.0], [-2.077, 4.154, 0.0], [-2.077, 8.308, 0.0], [-2.077, 10.385, 1.597], [-6.231, 6.231, 1.597], [2.077, 6.231, 1.597], [-2.077, 2.077, 1.597], [-2.077, 6.231, 1.597], [-4.154, 2.077, 3.195], [-4.154, 6.231, 3.195], [-4.154, 10.385, 3.195], [0.0, 2.077, 3.195], [0.0, 6.231, 3.195], [-4.154, 4.154, 4.557], [-4.154, 8.308, 4.557], [0.0, 0.0, 4.557], [0.0, 4.154, 4.557], [0.0, 8.308, 4.557], [-6.26, 4.175, 5.994], [2.115, 4.192, 5.954], [2.067, 8.326, 5.937], [-2.074, 4.06, 5.857], [-2.074, 8.308, 5.901], [-1.957, 6.131, 7.369], [-1.96, 2.089, 7.611], [-6.135, 6.289, 7.627], [-2.1, 10.359, 7.575], [1.959, 6.28, 7.619], [-4.121, 2.43, 9.145], [0.108, 2.488, 9.366], [3.548, 7.358, 9.519], [-4.222, 5.686, 9.504], [-0.046, 5.265, 9.247], [0.133, 8.2, 9.638], [-3.463, 9.228, 9.68], [-2.106, 7.02, 9.724], [-4.8, 3.89, 11.146], [-6.163, 6.121, 11.178], [-0.088, 0.763, 11.18], [-2.936, 11.022, 11.269], [-5.292, 9.639, 11.284], [0.839, 4.196, 11.277], [-4.014, 7.401, 11.293], [-1.388, 2.937, 11.328], [1.839, 7.771, 11.324], [-2.557, 5.163, 11.334], [-1.679, 8.767, 11.37], [0.57, 9.984, 11.362], [-0.347, 6.44, 11.421], [-6.622, 4.407, 12.974], [3.59, 7.31, 13.005], [-4.425, 5.645, 13.017], [-3.12, 3.437, 13.04], [0.418, 2.446, 13.033], [-1.219, 10.529, 13.047], [-3.461, 9.192, 13.034], [1.394, 5.957, 13.062], [-5.704, 7.876, 13.024], [-2.188, 6.951, 13.053], [-0.88, 4.687, 13.074], [-1.824, 1.21, 13.062], [0.073, 8.252, 13.095], [-5.176, 9.672, 14.766], [1.841, 7.743, 14.778], [-0.4, 6.467, 14.757], [-1.698, 8.726, 14.766], [-2.971, 10.963, 14.764], [-0.07, 0.718, 14.771], [-1.352, 2.95, 14.794], [0.547, 10.005, 14.78], [-4.883, 3.931, 14.783], [-6.157, 6.138, 14.785], [0.876, 4.213, 14.788], [-2.661, 5.192, 14.778], [-3.941, 7.424, 14.763], [3.594, 7.273, 16.515], [-1.841, 1.192, 16.498], [0.068, 8.232, 16.497], [-1.215, 10.469, 16.509], [-6.643, 4.393, 16.517], [0.395, 2.47, 16.523], [-0.889, 4.721, 16.501], [-3.124, 3.432, 16.512], [-4.402, 5.678, 16.52], [-5.674, 7.918, 16.504], [1.358, 5.989, 16.501], [-2.163, 6.956, 16.494], [-3.438, 9.19, 16.513], [-0.099, 0.72, 18.253], [-1.369, 2.948, 18.239], [0.555, 9.977, 18.241], [-4.885, 3.91, 18.24], [-6.156, 6.163, 18.248], [0.866, 4.231, 18.24], [-0.402, 6.476, 18.23], [-2.643, 5.186, 18.236], [-3.915, 7.436, 18.239], [-5.197, 9.679, 18.24], [1.827, 7.756, 18.247], [-1.681, 8.711, 18.249], [-2.965, 10.947, 18.262], [0.385, 2.486, 19.992], [-0.898, 4.708, 19.96], [-3.133, 3.433, 19.982], [-4.392, 5.662, 19.965], [-5.674, 7.915, 19.963], [1.346, 5.982, 19.966], [0.067, 8.216, 19.986], [-2.164, 6.925, 19.969], [-3.442, 9.182, 19.985], [3.586, 7.284, 20.001], [-1.852, 1.21, 20.002], [-1.192, 10.472, 19.977], [-6.639, 4.428, 19.973]]}}], "notes_on_the_results": {"notes": ["at electron barriers under 0.17 eV the Fermi level is inside r²SCAN's own conduction band, whose electrons may hold the barrier up", "the search could add or remove atoms at the chemical potentials given, as if from a reservoir, and the interface energy includes what that gained; had the two crystals been their only source, with pure elements left over or the alloy's proportions shifted, the same cells would give 1.07 J/m², or less if those elements reacted in turn", "along (001) this ordered alloy is a stack of pure planes, and the search tried only three of each face's four endings, so which parent compound's layer meets the contact, and a surplus of up to a plane, may come from that limit or from only a slight preference", "the calculated gap is 0.2 to 0.4 eV narrower than the measured one"]}, "run_times": ["structure search with the learned potential PET-MAD, 12 runs (107 to 240 atoms): 457 to 1,238 s each on 16 vCPUs (AMD EPYC, Intel Xeon).", "r²SCAN relaxation in our DFT code, 2 runs (192 to 228 atoms): 305 to 477 s each on 60 vCPUs (Intel Xeon).", "r²SCAN single point in our DFT code (228 atoms): 2,176 s on 60 vCPUs (AMD EPYC).", "r²SCAN relaxation in our DFT code, 2 runs (107 to 182 atoms): 102 to 640 s each on 16 vCPUs (AMD EPYC, Intel Xeon).", "r²SCAN single point in our DFT code (107 atoms): 316 s on 16 vCPUs (AMD EPYC).", "r²SCAN single point in our DFT code, 2 runs (182 to 192 atoms): 436 to 734 s each on 60 vCPUs (Intel Xeon)."]}